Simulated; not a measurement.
{"material": "amorphous In₇₆Ga₁₂Sn₁₂ oxide", "family": "amorphous oxide semiconductors", "design": {"base": "In", "second": "Sn", "second_percent": 12, "third": "Ga", "third_percent": 12, "fourth": null, "fourth_percent": 0}, "nominal_atomic_percent": {"Ga": 4.69, "In": 29.69, "O": 60.94, "Sn": 4.69}, "method": "The learned potential PET-MAD-S 1.6 cooled 6 melts of about 99 atoms (starting temperature 3100 to 3500 K) at 68 to 210 K/ps, with its pressure corrected to DFT's, to 45% of their starting temperature, and then to 300 K in a few ps. r²SCAN+rVV10 then relaxed each glass's atoms and volume at 0 K. Springs kept the hot anions from pairing. So fast a quench leaves more disorder than a real glass has, and the composition may really crystallise or unmix. VASP then calculated the cells in r²SCAN+rVV10 at one k-point, without spin. A cell counts as relaxed if no force is over 0.15 eV/Å. A learned potential proposes how the ions follow a strain or a field, and directions in which it slides are pinned. That can leave one cell's modulus a fifth too high. The moduli are Voigt's averages, an upper bound. Neighbours are counted within 1.32 times the cation's usual distance to its three nearest anions, and their means are over the cations. The mean bond length averages each kind of bond's median. The formation energy is from the elements' crystals and molecules, whose runs had their own cutoff and k-meshes, with no correction. The electrons' responses are plain r²SCAN's. ε∞ is from our DFT code, by perturbation theory on a 3×3×3 mesh, with the cells as VASP had relaxed them. The ions' part of κ is VASP's, with Born charges from a finite field at one k-point. The spectrum is VASP's, of independent electrons on a 3×3×3 mesh, with the empty bands raised by HSE06's shift. Tauc's line is fitted where α is 30,000 to 200,000 per cm, and no gap is given where it ends well below the cells' lowest transitions. The index is at 633 nm, from our DFT code's ε∞, with that spectrum's dispersion.", "check_against_measurements": {"summary": "Against measurements on dense films and bulk glasses of oxides and oxynitrides, this method's mean error, and its root-mean-square error in a change, were: density 1% low and 5% (45 cases); Young's modulus 18% low and 21% (29 cases); index 1% high and 3% (34 cases); dielectric constant κ 3% low and 37% (76 cases); Tauc gap 13% low and 23% (31 cases, and 1 with no value). Over amorphous materials of all sorts, they were 1% high and 2% for 50 bond lengths, and 1% high and 13% for 53 coordination numbers. No formation energy or thermal conductivity was compared. Those cases had ε∞ from VASP's finite field at one k-point, so the index and κ with our DFT code's ε∞ haven't been compared with measurements.", "properties": {"density": {"bar": "met", "least_change_taken_as_resolved": "12%"}, "Young's modulus": {"bar": "missed, with an error in a change of 21% (23% among films), against a bar of 11% and 64% for predicting no change", "least_change_taken_as_resolved": "26%"}, "refractive index": {"bar": "missed, with an error in a change of 4.1% among films, against a bar of 3.5% and 19% for predicting no change", "least_change_taken_as_resolved": "7%"}, "dielectric constant κ": {"bar": "missed, with an error in a change of 37% (45% among films), against a bar of 15% and 90% for predicting no change", "least_change_taken_as_resolved": "57%"}, "mean bond length": {"bar": "missed, with an error in a change of 2.7% among films, against a bar of 2% and 22% for predicting no change", "least_change_taken_as_resolved": "4%"}, "mean coordination number": {"bar": "missed, with an error in a change of 13% (15% among films), against a bar of 10% and 69% for predicting no change", "least_change_taken_as_resolved": "17%"}}}, "density_g_per_cm3": {"mean": 6.726, "standard_error": 0.028, "cells": 6}, "youngs_modulus_gpa": {"mean": 109.773, "standard_error": 1.971, "cells": 6}, "refractive_index": {"mean": 2.168, "standard_error": 0.005, "cells": 4}, "static_dielectric_constant": {"mean": 16.605, "standard_error": 0.845, "cells": 4}, "mean_coordination": {"mean": 5.582, "standard_error": 0.023, "cells": 6}, "mean_bond_length_angstrom": {"mean": 2.124, "standard_error": 0.003, "cells": 6}, "formation_energy_ev_per_atom": {"mean": -1.809, "standard_error": 0.005, "cells": 6}, "reuss_lower_bound_on_youngs_modulus_gpa": 76.953, "neighbours": {"Ga": {"O": {"number": 4.571, "median_distance_angstrom": 1.901}}, "In": {"O": {"number": 5.722, "median_distance_angstrom": 2.164}}, "O": {"Ga": {"number": 0.354, "median_distance_angstrom": 1.901}, "In": {"number": 2.782, "median_distance_angstrom": 2.164}, "Sn": {"number": 0.442, "median_distance_angstrom": 2.054}}, "Sn": {"O": {"number": 5.714, "median_distance_angstrom": 2.054}}}, "notes_on_the_results": {"remarks": ["1 of the 6 melts showed Bragg peaks at first, and ended amorphous only when cooled again, faster.", "HSE06's highest filled and lowest empty levels at Γ, which may be a defect's, lie 1.65, 2.27, 2.22, 2.20 eV apart in the cells. It puts the six levels on each side of the gap 1.07 eV further apart, on average, than r²SCAN does.", "No Tauc gap is given, since the fitted line ends below the cells' lowest transitions.", "The cells' own indices are 2.163, 2.175, 2.179, 2.156, and those cells' mean density is 6.712 g/cm³."]}, "run_times": ["r²SCAN response to a field in our DFT code, 4 runs (97 to 100 atoms): 27 to 30 s each on one H100."]}